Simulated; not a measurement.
{"formula": "La3Au2Sn4", "space_group": "C2/m", "property": "electric field gradients and quadrupole couplings", "method": {"name": "r²SCAN", "program": "dft", "known_error": "These runs use's own PAW data, which differ from the ground state's."}, "notes": ["The gradients are for atoms at rest. Vzz is the tensor's principal value of largest size. A coupling is the size of eQVzz/h, for the isotope's tabulated quadrupole moment Q (Stone, IAEA, INDC(NDS)-0833, 2021). A site's number counts its element's sites in the structure's order.", "Spin–orbit coupling is left out, which can move the gradients at and beside Au and Sn. In our tests it moved some heavy elements' by next to nothing, and Bi's in Bi₂Se₃ by over half."], "caution": "Some of these results are doubtful; see the notes after them.", "values": {"sites": {"La1": {"Vzz_1e21_V_per_m2": 6.77, "asymmetry": 0.03, "isotope": "139La", "quadrupole_coupling_size_MHz": 33.7, "highest_NQR_line_MHz": 7.23}, "La2": {"Vzz_1e21_V_per_m2": -3.3, "asymmetry": 0.54, "isotope": "139La", "quadrupole_coupling_size_MHz": 16.4, "highest_NQR_line_MHz": 3.41}, "Au": {"Vzz_1e21_V_per_m2": 22.5, "asymmetry": 0.36, "Vzz_axis": "at 71° to its shortest bond (to Sn)", "isotope": "197Au", "quadrupole_coupling_size_MHz": 298, "highest_NQR_line_MHz": 152}, "Sn1": {"Vzz_1e21_V_per_m2": 10.7, "asymmetry": 0.25}, "Sn2": {"Vzz_1e21_V_per_m2": -14.3, "asymmetry": 0.95}}}, "structure": {"cell": {"a": 12.104, "b": 4.705, "c": 9.147, "beta": 102.99}, "sites": [["La", "2a", 0, 0, 0], ["La", "4i", 0.3406, 0, 0.3347], ["Au", "4i", 0.4194, 0, 0.7411], ["Sn", "4i", 0.0772, 0, 0.4014], ["Sn", "4i", 0.2708, 0, 0.9211]], "relaxed_in": "r²SCAN", "starting_structure": "a guess, made by putting other elements into a known structure and scaling its cell"}, "ground_state": {"method": "r²SCAN", "program": "dft", "energy_above_hull_meV_per_atom": 19, "magnetic_order": "none"}, "notes_on_the_results": {"notes": ["By Löwdin's projections in the DFT code, Au's d orbitals hold 9.61 electrons, and dxy + dx²−y² − (dxz + dyz)/2 − dz² is −0.07, with z along the axis of Vzz. These counts move charge from anions to cations, so they compare only between sites with like neighbours, and to about 0.03 electron. A positive imbalance makes Vzz more positive, but uneven p orbitals, which aren't counted, often outweigh it.", "The gradient at Au is less sure than the known error says. Those of linear gold(I) were 11 to 38% too small, and those of square-planar gold(III) up to 1.9 mm/s off, most of all where the measured one is near zero.", "At La1, La2, Sn1 and Sn2, a coarser mesh of k-points may change the gradient by up to a quarter, or by 0.04 × 10²¹ V/m² where it is small.", "Where the asymmetry is near 1, Vzz's sign and axis say little."]}, "run_times": {"this_property": ["r²SCAN single point with electric field gradients (9 atoms, 1,620 k-points): 74 s on 16 vCPUs (Intel Xeon).", "r²SCAN single point with electric field gradients on a coarser k-mesh as a check (9 atoms, 768 k-points): 3.2 min on 4 vCPUs (Intel Xeon).", "r²SCAN single point (9 atoms, 384 k-points): 22 s on 16 vCPUs (AMD EPYC).", "Together these used 39 vCPU-minutes."]}}